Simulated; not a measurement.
{"material": "Ag on AlGaAs₂(110)", "family": "semiconductors under one contact", "design": {"semiconductor": "AlGaAs2", "face": "(110)", "contact": "Ag"}, "name": "Ag on AlGaAs₂(110)", "semiconductor": "AlGaAs2", "semiconductor_face": "(110)", "contact": "Ag", "contact_structure": "fcc", "contact_space_group": "Fm-3m", "spin": "none, so any magnetic order is left out", "terminating_element": null, "segregated_element": null, "method": "Periodic cells of alternating semiconductor and contact, each with two interfaces and its own orientation of the contact, which takes the strain. The learned potential PET-MAD chose each cell's endings and arrangement. Our DFT code then relaxed all but the semiconductor's middle in r²SCAN (PAW, 480 eV). A barrier joins r²SCAN's Fermi level to the bulk's HSE06 band edges through the electrostatic potential in that middle, with spin–orbit coupling in the valence edge. It and the interface energy are means of the cell's two interfaces. The interface energy is against the bulk semiconductor and the strained contact, whose strain energy is the learned potential's, at the chemical potentials given, which are in the middle of any range that is left free, and against the pure element for any added atoms. That with no reservoir has each cell at the potentials that favour it least, of those that the two crystals allow with the difference between the two mixed elements held as given. A relaxation has settled once its forces are under 0.12 eV/Å and the next step promises under 0.03 eV, or once they are under 0.35 eV/Å and two steps have gained under 0.03 eV.", "check_against_measurements": {"summary": "The calculated electron barriers were compared with 84 published values, for cleanly laid metals and a few silicides on 16 semiconductors, and their difference between two semiconductors under one contact was 0.42 eV off (root mean square), or 0.38 eV without two partly finished cases. Diamond, SiC, GaN and ZnO were then set aside, as their barriers had been 0.6 to 1.2 eV off in separate checks of changing the contact, and on the other eleven it was 0.30 eV off, against 0.58 eV for predicting none, with barriers that were 0.16 eV too low on average, and nearly 0.4 eV on ZnS, ZnTe and CdTe. The difference between two contacts on one III–V crystal was worse than predicting none, and so was that between two nitrides or other such compounds on Si or Ge. On Ge, counting a later comparison, six of the seven contacts that were calculated under 0.35 eV measure 0.49 to 0.60. The ordered alloys, InAs, GaSb, AlSb, AlP, BP, BAs, BeTe, CdSe, the polar faces of CdS, compound contacts on any of these but Si and Ge, hole barriers, interface energies and the effect of changing the face are unchecked.", "properties": {"electron barrier": {"bar": "missed, with an error in a change of 0.42 eV, against a bar of 0.40 and 1.50 for predicting no change, once two partly finished cases are counted", "least_change_taken_as_resolved": "0.45 eV"}}, "failed": {"a barrier's change between two contacts on one III–V crystal": "an error in a change of 0.22 eV, against a bar of 0.40 and 0.17 for predicting no change", "a barrier's change between two nitrides or other such compounds on Si or Ge": "an error in a change of 0.36 eV, against a bar of 0.40 and 0.26 for predicting no change"}}, "notes": ["arsenic's chemical potential is against its layers as r²SCAN relaxed them, which lie much further apart than in grey arsenic", "every interface is clean and at 0 K; the search lets the outer 3 to 4 Å of each crystal mix, which for a reactive metal can take up most or all of the contact, as that may be only 11 Å thick", "the search is short and can miss the lowest arrangement, and the barriers have no image lowering or band bending", "the k-mesh is shifted to leave out the zone's centre, so states at a band's very edge aren't sampled; a negative barrier means that the Fermi level lies in the band, and its size is rough", "VASP supplied the band edges' small steps from the k-mesh to the true extrema, and the spin–orbit shift", "the two mixed elements' chemical potentials differ as the energies of formation of AlAs and GaAs do, or as nearly as the contact allows", "AlGaAs₂ is an ordered crystal, which stands for the alloy with equal parts", "a parent compound's calculated gap is 0.2 to 0.4 eV too narrow, so this crystal's is probably narrower than the real alloy's"], "electron_barrier_eV": 0.99, "hole_barrier_eV": 0.75, "hse06_band_gap_eV": 1.74, "interface_energy_J_per_m2": 0.93, "interface_energy_with_no_reservoir_J_per_m2": 0.93, "values_are": "means over the cells", "cells_without_a_result": 0, "barrier_standard_error_eV": 0.08, "barrier_standard_error_is": "from the 0.14 eV by which such a contact's cells usually scatter", "chemical_potentials_against_the_elements_eV": {"Al": -0.79, "Ga": -0.45, "As": -0.45, "Ag": 0.0}, "cells": [{"contact_face": "(110)", "contact_strains_percent": [-2.2, -2.4], "area_angstrom2": 45.5, "formula": "Ag32Al14As30Ga16", "electron_barrier_eV": 1.01, "hole_barrier_eV": 0.73, "interface_energy_J_per_m2": 0.87, "k_mesh": [4, 4, 1], "largest_force_eV_per_angstrom": 0.031, "relaxation_settled": true, "thickest_mixed_layer_angstrom": 0.0, "contact_atoms": 32, "contact_atoms_over_3.6_angstrom_from_the_semiconductors": 20, "structure_from_the_learned_potential": {"lattice_angstrom": [[4.015, 5.667, 0.0], [-4.015, 5.667, 0.0], [1.919, -0.017, 42.241]], "species": ["Ag", "Ag", "Ag", "Ag", "Ag", "Ag", "Ag", "Ag", "Ag", "Ag", "As", "As", "Ga", "Ga", "Al", "Al", "As", "As", "As", "As", "Ga", "Ga", "Al", "Al", "As", "As", "Ga", "As", "Ga", "As", "Al", "Al", "As", "As", "Ga", "As", "Ga", "As", "Al", "Al", "As", "As", "Ga", "As", "Ga", "As", "Al", "Al", "As", "As", "Ga", "As", "Ga", "As", "As", "As", "Al", "Al", "Ga", "Ga", "As", "As", "As", "As", "Al", "Al", "Ga", "Ga", "As", "As", "Ag", "Ag", "Ag", "Ag", "Ag", "Ag", "Ag", "Ag", "Ag", "Ag", "Ag", "Ag", "Ag", "Ag", "Ag", "Ag", "Ag", "Ag", "Ag", "Ag", "Ag", "Ag"], "cartesian_positions_angstrom": [[-0.962, 3.558, -18.165], [-0.964, 9.225, -18.165], [-0.97, 6.385, -18.129], [3.045, 6.385, -18.129], [1.069, 7.789, -16.65], [1.068, 2.122, -16.649], [-3.03, 4.995, -16.614], [0.983, 4.995, -16.612], [-0.957, 9.242, -15.262], [-0.958, 3.575, -15.261], [2.011, 7.128, -14.119], [-2.004, 7.129, -14.119], [0.002, 11.357, -14.11], [0.001, 5.691, -14.109], [2.006, 8.511, -12.054], [-2.009, 8.511, -12.054], [0.007, 9.928, -12.064], [0.007, 4.261, -12.064], [2.013, 7.094, -10.047], [-2.002, 7.095, -10.047], [0.006, 5.672, -10.033], [0.006, 11.339, -10.033], [2.009, 8.498, -8.031], [-2.006, 8.498, -8.031], [0.002, 9.908, -8.032], [0.002, 4.241, -8.032], [4.015, 5.667, -6.022], [-2.007, 7.089, -6.022], [0.0, 5.667, -6.022], [2.007, 7.089, -6.022], [2.007, 2.833, -4.015], [2.007, 8.5, -4.015], [0.0, 9.911, -4.015], [0.0, 4.245, -4.015], [4.015, 5.667, -2.007], [-2.007, 7.089, -2.007], [0.0, 5.667, -2.007], [2.007, 7.089, -2.007], [-2.007, 8.5, 0.0], [2.007, 8.5, 0.0], [0.0, 9.911, 0.0], [0.0, 4.245, 0.0], [4.015, 5.667, 2.007], [-2.007, 7.089, 2.007], [0.0, 5.667, 2.007], [2.007, 7.089, 2.007], [-2.007, 8.5, 4.015], [2.007, 8.5, 4.015], [0.0, 9.911, 4.015], [0.0, 4.245, 4.015], [4.015, 5.667, 6.022], [-2.007, 7.089, 6.022], [0.0, 5.667, 6.022], [2.007, 7.089, 6.022], [-0.006, 9.905, 8.032], [-0.006, 4.238, 8.031], [-2.013, 8.496, 8.031], [2.001, 8.496, 8.031], [-0.009, 11.336, 10.034], [-0.008, 5.669, 10.034], [-2.015, 7.09, 10.046], [2.0, 7.09, 10.046], [-0.014, 9.923, 12.065], [-0.014, 4.256, 12.065], [-2.014, 8.507, 12.051], [2.001, 8.507, 12.051], [-0.005, 11.35, 14.109], [-0.004, 5.683, 14.11], [-2.015, 7.123, 14.113], [2.0, 7.124, 14.114], [0.951, 3.565, 15.26], [0.953, 9.234, 15.261], [3.026, 4.987, 16.61], [-0.986, 4.987, 16.611], [-1.071, 7.779, 16.644], [-1.072, 2.112, 16.645], [-3.046, 6.375, 18.124], [0.969, 6.375, 18.126], [0.962, 3.548, 18.16], [0.961, 9.215, 18.161], [-1.053, 4.962, 19.619], [-1.043, 7.787, 19.612], [2.962, 4.962, 19.62], [-1.042, 2.12, 19.612], [-3.056, 6.372, 21.118], [0.959, 3.538, 21.119], [0.959, 6.372, 21.118], [0.959, 9.204, 21.119], [-1.054, 2.116, 22.625], [-1.043, 4.958, 22.618], [-1.054, 7.782, 22.625], [2.972, 4.958, 22.618]]}, "structure_relaxed_in_r2scan": {"lattice_angstrom": [[4.015, 5.667, 0.0], [-4.015, 5.667, 0.0], [1.944, -0.012, 42.156]], "species": ["Ag", "Ag", "Ag", "Ag", "Ag", "Ag", "Ag", "Ag", "Ag", "Ag", "As", "As", "Ga", "Ga", "Al", "Al", "As", "As", "As", "As", "Ga", "Ga", "Al", "Al", "As", "As", "Ga", "As", "Ga", "As", "Al", "Al", "As", "As", "Ga", "As", "Ga", "As", "Al", "Al", "As", "As", "Ga", "As", "Ga", "As", "Al", "Al", "As", "As", "Ga", "As", "Ga", "As", "As", "As", "Al", "Al", "Ga", "Ga", "As", "As", "As", "As", "Al", "Al", "Ga", "Ga", "As", "As", "Ag", "Ag", "Ag", "Ag", "Ag", "Ag", "Ag", "Ag", "Ag", "Ag", "Ag", "Ag", "Ag", "Ag", "Ag", "Ag", "Ag", "Ag", "Ag", "Ag", "Ag", "Ag"], "cartesian_positions_angstrom": [[-0.977, 3.557, -18.138], [-0.977, 9.224, -18.138], [-0.986, 6.384, -18.108], [3.029, 6.384, -18.108], [1.061, 7.789, -16.645], [1.061, 2.122, -16.645], [-3.041, 4.989, -16.632], [0.973, 4.989, -16.632], [-0.972, 9.247, -15.268], [-0.972, 3.58, -15.267], [2.034, 7.128, -14.11], [-1.981, 7.129, -14.11], [0.021, 11.345, -14.129], [0.021, 5.679, -14.129], [2.011, 8.506, -12.05], [-2.003, 8.507, -12.05], [0.013, 9.923, -12.04], [0.013, 4.256, -12.04], [2.018, 7.094, -10.041], [-1.996, 7.094, -10.041], [0.012, 5.675, -10.037], [0.012, 11.341, -10.037], [2.011, 8.502, -8.031], [-2.003, 8.502, -8.031], [0.004, 9.92, -8.029], [0.004, 4.253, -8.029], [4.015, 5.667, -6.022], [-2.007, 7.089, -6.022], [0.0, 5.667, -6.022], [2.007, 7.089, -6.022], [2.007, 2.833, -4.015], [2.007, 8.5, -4.015], [0.0, 9.911, -4.015], [0.0, 4.245, -4.015], [4.015, 5.667, -2.007], [-2.007, 7.089, -2.007], [0.0, 5.667, -2.007], [2.007, 7.089, -2.007], [-2.007, 8.5, 0.0], [2.007, 8.5, 0.0], [0.0, 9.911, 0.0], [0.0, 4.245, 0.0], [4.015, 5.667, 2.007], [-2.007, 7.089, 2.007], [0.0, 5.667, 2.007], [2.007, 7.089, 2.007], [-2.007, 8.5, 4.015], [2.007, 8.5, 4.015], [0.0, 9.911, 4.015], [0.0, 4.245, 4.015], [4.015, 5.667, 6.022], [-2.007, 7.089, 6.022], [0.0, 5.667, 6.022], [2.007, 7.089, 6.022], [-0.005, 9.919, 8.031], [-0.005, 4.252, 8.03], [-2.013, 8.5, 8.033], [2.002, 8.5, 8.033], [-0.014, 11.339, 10.042], [-0.014, 5.672, 10.042], [-2.02, 7.093, 10.044], [1.994, 7.093, 10.044], [-0.016, 9.92, 12.047], [-0.016, 4.253, 12.047], [-2.014, 8.502, 12.057], [2.001, 8.502, 12.057], [-0.024, 11.339, 14.14], [-0.024, 5.672, 14.14], [-2.038, 7.124, 14.119], [1.977, 7.124, 14.119], [0.967, 3.572, 15.282], [0.968, 9.239, 15.283], [3.036, 4.981, 16.649], [-0.978, 4.981, 16.649], [-1.067, 7.78, 16.662], [-1.067, 2.113, 16.662], [-3.035, 6.374, 18.128], [0.98, 6.375, 18.128], [0.971, 3.546, 18.157], [0.97, 9.213, 18.157], [-1.05, 4.959, 19.633], [-1.022, 7.783, 19.615], [2.965, 4.959, 19.634], [-1.022, 2.116, 19.615], [-3.047, 6.379, 21.091], [0.967, 3.544, 21.091], [0.967, 6.379, 21.091], [0.967, 9.211, 21.091], [-1.057, 2.115, 22.566], [-1.03, 4.958, 22.548], [-1.057, 7.782, 22.566], [2.985, 4.958, 22.548]]}}, {"contact_face": "(100)", "contact_strains_percent": [3.7, -2.4], "area_angstrom2": 68.3, "formula": "Ag56Al21As45Ga24", "electron_barrier_eV": 0.96, "hole_barrier_eV": 0.78, "interface_energy_J_per_m2": 0.94, "k_mesh": [6, 2, 1], "largest_force_eV_per_angstrom": 0.029, "relaxation_settled": true, "thickest_mixed_layer_angstrom": 0.0, "contact_atoms": 56, "contact_atoms_over_3.6_angstrom_from_the_semiconductors": 40, "structure_from_the_learned_potential": {"lattice_angstrom": [[0.0, 5.667, 0.0], [-12.044, 0.0, 0.0], [5.146, -2.843, 44.996]], "species": ["Ag", "Ag", "Ag", "Ag", "Ag", "Ag", "Ag", "Ag", "Ag", "Ag", "Ag", "Ag", "Ag", "Ag", "Ag", "Ag", "As", "As", "As", "Ga", "Ga", "Ga", "Al", "Al", "Al", "As", "As", "As", "As", "As", "As", "Ga", "Ga", "Ga", "Al", "Al", "Al", "As", "As", "As", "Ga", "As", "Ga", "As", "Ga", "As", "Al", "Al", "Al", "As", "As", "As", "Ga", "As", "Ga", "As", "Ga", "As", "Al", "Al", "Al", "As", "As", "As", "Ga", "As", "Ga", "As", "Ga", "As", "Al", "Al", "Al", "As", "As", "As", "Ga", "As", "Ga", "As", "Ga", "As", "As", "As", "As", "Al", "Al", "Al", "Ga", "Ga", "Ga", "As", "As", "As", "As", "As", "Al", "As", "Al", "Al", "Ga", "Ga", "Ga", "As", "As", "As", "Ag", "Ag", "Ag", "Ag", "Ag", "Ag", "Ag", "Ag", "Ag", "Ag", "Ag", "Ag", "Ag", "Ag", "Ag", "Ag", "Ag", "Ag", "Ag", "Ag", "Ag", "Ag", "Ag", "Ag", "Ag", "Ag", "Ag", "Ag", "Ag", "Ag", "Ag", "Ag", "Ag", "Ag", "Ag", "Ag", "Ag", "Ag", "Ag", "Ag"], "cartesian_positions_angstrom": [[-2.006, 3.989, -18.475], [-2.007, 1.173, -18.468], [-5.029, 1.202, -18.409], [-11.032, 1.2, -18.417], [-8.031, 1.222, -18.389], [-5.046, 4.019, -18.4], [-11.015, 4.017, -18.407], [-8.031, 4.047, -18.342], [-3.512, 5.377, -16.477], [-0.503, 5.376, -16.478], [-9.553, 2.684, -16.343], [-6.508, 2.685, -16.339], [-0.523, 2.606, -16.341], [-3.49, 2.607, -16.339], [-6.546, 5.459, -16.3], [-9.523, 5.458, -16.301], [-1.999, 1.547, -14.202], [-10.012, 1.513, -14.086], [-6.032, 1.509, -14.087], [-4.03, 5.752, -13.99], [-8.025, 5.713, -13.968], [-12.011, 5.752, -13.995], [-2.001, 2.829, -12.082], [-6.027, 2.835, -12.022], [-10.024, 2.838, -12.019], [-12.042, 4.24, -12.075], [-4.008, 4.237, -12.074], [-8.025, 4.233, -12.037], [-2.003, 1.42, -10.069], [-6.01, 1.413, -10.034], [-10.039, 1.413, -10.034], [-0.002, 5.658, -10.036], [-4.004, 5.657, -10.037], [-8.025, 5.67, -10.022], [-2.006, 2.821, -8.039], [-6.018, 2.831, -8.026], [-10.039, 2.832, -8.026], [-12.048, 4.238, -8.034], [-4.009, 4.237, -8.035], [-8.028, 4.237, -8.03], [-8.029, 0.0, -6.022], [-10.037, 1.422, -6.022], [-4.015, 0.0, -6.022], [-6.022, 1.422, -6.022], [0.0, 0.0, -6.022], [-2.007, 1.422, -6.022], [-10.037, 2.833, -4.015], [-6.022, 2.833, -4.015], [-2.007, 2.833, -4.015], [-8.029, 4.245, -4.015], [-4.015, 4.245, -4.015], [0.0, 4.245, -4.015], [-8.029, 0.0, -2.007], [-10.037, 1.422, -2.007], [-4.015, 0.0, -2.007], [-6.022, 1.422, -2.007], [0.0, 0.0, -2.007], [-2.007, 1.422, -2.007], [-10.037, 2.833, 0.0], [-6.022, 2.833, 0.0], [-2.007, 2.833, 0.0], [-8.029, 4.245, 0.0], [-4.015, 4.245, 0.0], [0.0, 4.245, 0.0], [-8.029, 0.0, 2.007], [-10.037, 1.422, 2.007], [-4.015, 0.0, 2.007], [-6.022, 1.422, 2.007], [0.0, 0.0, 2.007], [-2.007, 1.422, 2.007], [-10.037, 2.833, 4.015], [-6.022, 2.833, 4.015], [-2.007, 2.833, 4.015], [-8.029, 4.245, 4.015], [-4.015, 4.245, 4.015], [0.0, 4.245, 4.015], [-8.029, 0.0, 6.022], [-10.037, 1.422, 6.022], [-4.015, 0.0, 6.022], [-6.022, 1.422, 6.022], [0.0, 0.0, 6.022], [-2.007, 1.422, 6.022], [-12.048, 4.24, 8.032], [-8.026, 4.24, 8.036], [-4.02, 4.241, 8.039], [-10.036, 2.835, 8.023], [-2.013, 2.832, 8.027], [-6.022, 2.824, 8.037], [-0.003, 5.673, 10.023], [-8.024, 5.663, 10.035], [-4.021, 5.659, 10.043], [-10.032, 1.416, 10.028], [-2.016, 1.418, 10.039], [-6.021, 1.424, 10.067], [-12.048, 4.236, 12.036], [-8.031, 4.241, 12.067], [-10.048, 2.842, 12.01], [-4.02, 4.238, 12.081], [-2.0, 2.836, 12.031], [-6.03, 2.831, 12.079], [-8.058, 5.755, 13.982], [-12.034, 5.714, 13.969], [-3.996, 5.754, 13.998], [-10.053, 1.515, 14.073], [-1.99, 1.51, 14.099], [-6.023, 1.547, 14.196], [-10.422, 5.453, 16.28], [-4.413, 2.574, 16.333], [-7.385, 2.614, 16.342], [-1.361, 5.45, 16.313], [-1.401, 2.676, 16.339], [-10.404, 2.68, 16.343], [-7.408, 5.386, 16.452], [-4.398, 5.344, 16.492], [-11.914, 4.039, 18.341], [-8.93, 4.017, 18.391], [-11.915, 1.214, 18.387], [-8.918, 1.197, 18.41], [-2.857, 4.0, 18.411], [-2.877, 1.185, 18.412], [-5.902, 1.162, 18.463], [-5.911, 3.978, 18.47], [-10.427, 2.612, 20.445], [-7.424, 2.591, 20.478], [-4.371, 2.591, 20.47], [-1.362, 2.607, 20.445], [-10.425, 5.436, 20.441], [-7.423, 5.421, 20.471], [-4.371, 5.419, 20.461], [-1.365, 5.434, 20.436], [-8.923, 1.178, 22.498], [-5.883, 1.176, 22.49], [-2.87, 1.184, 22.493], [-11.928, 1.185, 22.491], [-8.921, 4.011, 22.503], [-5.88, 4.009, 22.496], [-2.872, 4.017, 22.502], [-11.931, 4.018, 22.5], [-7.381, 5.424, 24.514], [-4.371, 5.441, 24.545], [-1.392, 5.444, 24.552], [-10.435, 5.427, 24.524], [-7.382, 2.586, 24.521], [-4.374, 2.599, 24.55], [-1.39, 2.602, 24.56], [-10.434, 2.589, 24.533]]}, "structure_relaxed_in_r2scan": {"lattice_angstrom": [[0.0, 5.667, 0.0], [-12.044, 0.0, 0.0], [5.169, -2.834, 44.955]], "species": ["Ag", "Ag", "Ag", "Ag", "Ag", "Ag", "Ag", "Ag", "Ag", "Ag", "Ag", "Ag", "Ag", "Ag", "Ag", "Ag", "As", "As", "As", "Ga", "Ga", "Ga", "Al", "Al", "Al", "As", "As", "As", "As", "As", "As", "Ga", "Ga", "Ga", "Al", "Al", "Al", "As", "As", "As", "Ga", "As", "Ga", "As", "Ga", "As", "Al", "Al", "Al", "As", "As", "As", "Ga", "As", "Ga", "As", "Ga", "As", "Al", "Al", "Al", "As", "As", "As", "Ga", "As", "Ga", "As", "Ga", "As", "Al", "Al", "Al", "As", "As", "As", "Ga", "As", "Ga", "As", "Ga", "As", "As", "As", "As", "Al", "Al", "Al", "Ga", "Ga", "Ga", "As", "As", "As", "As", "As", "Al", "As", "Al", "Al", "Ga", "Ga", "Ga", "As", "As", "As", "Ag", "Ag", "Ag", "Ag", "Ag", "Ag", "Ag", "Ag", "Ag", "Ag", "Ag", "Ag", "Ag", "Ag", "Ag", "Ag", "Ag", "Ag", "Ag", "Ag", "Ag", "Ag", "Ag", "Ag", "Ag", "Ag", "Ag", "Ag", "Ag", "Ag", "Ag", "Ag", "Ag", "Ag", "Ag", "Ag", "Ag", "Ag", "Ag", "Ag"], "cartesian_positions_angstrom": [[-2.012, 3.964, -18.46], [-2.013, 1.167, -18.434], [-5.044, 1.191, -18.384], [-11.037, 1.189, -18.396], [-8.046, 1.214, -18.358], [-5.048, 3.994, -18.395], [-11.03, 3.992, -18.398], [-8.043, 4.035, -18.326], [-3.52, 5.346, -16.497], [-0.5, 5.349, -16.49], [-9.577, 2.67, -16.336], [-6.498, 2.672, -16.334], [-0.54, 2.58, -16.337], [-3.489, 2.576, -16.33], [-6.545, 5.437, -16.308], [-9.534, 5.435, -16.306], [-1.992, 1.57, -14.16], [-10.021, 1.514, -14.065], [-6.019, 1.507, -14.073], [-4.007, 5.766, -14.011], [-8.024, 5.745, -13.973], [-12.021, 5.758, -14.011], [-1.996, 2.848, -12.068], [-6.02, 2.851, -12.025], [-10.023, 2.855, -12.019], [-12.036, 4.259, -12.065], [-4.005, 4.256, -12.071], [-8.02, 4.251, -12.038], [-2.003, 1.43, -10.056], [-6.012, 1.425, -10.03], [-10.036, 1.425, -10.028], [0.001, 5.674, -10.047], [-4.006, 5.672, -10.05], [-8.024, 5.683, -10.035], [-2.005, 2.831, -8.037], [-6.017, 2.839, -8.026], [-10.037, 2.839, -8.026], [-12.045, 4.25, -8.034], [-4.009, 4.25, -8.034], [-8.026, 4.25, -8.03], [-8.029, 0.0, -6.022], [-10.037, 1.422, -6.022], [-4.015, 0.0, -6.022], [-6.022, 1.422, -6.022], [0.0, 0.0, -6.022], [-2.007, 1.422, -6.022], [-10.037, 2.833, -4.015], [-6.022, 2.833, -4.015], [-2.007, 2.833, -4.015], [-8.029, 4.245, -4.015], [-4.015, 4.245, -4.015], [0.0, 4.245, -4.015], [-8.029, 0.0, -2.007], [-10.037, 1.422, -2.007], [-4.015, 0.0, -2.007], [-6.022, 1.422, -2.007], [0.0, 0.0, -2.007], [-2.007, 1.422, -2.007], [-10.037, 2.833, 0.0], [-6.022, 2.833, 0.0], [-2.007, 2.833, 0.0], [-8.029, 4.245, 0.0], [-4.015, 4.245, 0.0], [0.0, 4.245, 0.0], [-8.029, 0.0, 2.007], [-10.037, 1.422, 2.007], [-4.015, 0.0, 2.007], [-6.022, 1.422, 2.007], [0.0, 0.0, 2.007], [-2.007, 1.422, 2.007], [-10.037, 2.833, 4.015], [-6.022, 2.833, 4.015], [-2.007, 2.833, 4.015], [-8.029, 4.245, 4.015], [-4.015, 4.245, 4.015], [0.0, 4.245, 4.015], [-8.029, 0.0, 6.022], [-10.037, 1.422, 6.022], [-4.015, 0.0, 6.022], [-6.022, 1.422, 6.022], [0.0, 0.0, 6.022], [-2.007, 1.422, 6.022], [-12.048, 4.252, 8.032], [-8.028, 4.251, 8.034], [-4.019, 4.253, 8.037], [-10.037, 2.841, 8.025], [-2.013, 2.838, 8.029], [-6.023, 2.832, 8.037], [-0.006, 5.684, 10.038], [-8.029, 5.678, 10.046], [-4.021, 5.672, 10.057], [-10.038, 1.427, 10.027], [-2.017, 1.429, 10.037], [-6.024, 1.432, 10.057], [-12.051, 4.253, 12.043], [-8.037, 4.261, 12.062], [-10.048, 2.857, 12.017], [-4.023, 4.26, 12.082], [-2.008, 2.851, 12.038], [-6.034, 2.851, 12.07], [-8.049, 5.763, 14.004], [-12.042, 5.75, 13.976], [-4.023, 5.763, 14.033], [-10.048, 1.515, 14.063], [-2.008, 1.511, 14.09], [-6.035, 1.572, 14.16], [-10.422, 5.436, 16.301], [-4.421, 2.55, 16.341], [-7.369, 2.59, 16.345], [-1.369, 5.431, 16.33], [-1.422, 2.666, 16.342], [-10.389, 2.67, 16.346], [-7.415, 5.361, 16.475], [-4.397, 5.321, 16.523], [-11.916, 4.033, 18.337], [-8.925, 3.998, 18.395], [-11.912, 1.21, 18.368], [-8.92, 1.192, 18.399], [-2.865, 3.98, 18.419], [-2.872, 1.18, 18.4], [-5.907, 1.161, 18.444], [-5.912, 3.959, 18.471], [-10.427, 2.605, 20.441], [-7.424, 2.579, 20.474], [-4.375, 2.576, 20.46], [-1.357, 2.598, 20.435], [-10.425, 5.431, 20.417], [-7.413, 5.417, 20.451], [-4.372, 5.418, 20.448], [-1.368, 5.434, 20.421], [-8.93, 1.169, 22.485], [-5.882, 1.172, 22.482], [-2.858, 1.184, 22.485], [-11.923, 1.178, 22.484], [-8.916, 4.008, 22.488], [-5.866, 4.0, 22.485], [-2.867, 4.009, 22.487], [-11.936, 4.019, 22.485], [-7.372, 5.413, 24.495], [-4.364, 5.436, 24.523], [-1.389, 5.437, 24.537], [-10.424, 5.414, 24.512], [-7.383, 2.584, 24.517], [-4.367, 2.597, 24.549], [-1.378, 2.604, 24.552], [-10.424, 2.59, 24.523]]}}, {"contact_face": "(110)", "contact_strains_percent": [-2.2, -2.4], "area_angstrom2": 68.3, "formula": "Ag51Al21As45Ga24", "electron_barrier_eV": 0.99, "hole_barrier_eV": 0.75, "interface_energy_J_per_m2": 0.99, "rough_electron_barriers_at_the_semiconductors_upper_and_lower_faces_from_the_field_in_its_middle_eV": [1.07, 0.91], "k_mesh": [4, 4, 1], "largest_force_eV_per_angstrom": 0.051, "relaxation_settled": true, "thickest_mixed_layer_angstrom": 0.0, "contact_atoms": 51, "contact_atoms_over_3.6_angstrom_from_the_semiconductors": 36, "structure_from_the_learned_potential": {"lattice_angstrom": [[4.015, 5.667, 0.0], [-8.029, 5.667, 0.0], [2.788, 0.034, 43.272]], "species": ["Ag", "Ag", "Ag", "Ag", "Ag", "Ag", "Ag", "Ag", "Ag", "Ag", "Ag", "Ag", "Ag", "Ag", "Ag", "Ag", "Ag", "Ag", "Ag", "Ga", "As", "As", "As", "Ga", "Ga", "Al", "Al", "As", "Al", "As", "As", "As", "As", "As", "Ga", "Ga", "Ga", "Al", "Al", "Al", "As", "As", "As", "Ga", "As", "Ga", "As", "Ga", "As", "Al", "Al", "Al", "As", "As", "As", "Ga", "As", "Ga", "As", "Ga", "As", "Al", "Al", "Al", "As", "As", "As", "Ga", "As", "Ga", "As", "Ga", "As", "Al", "Al", "Al", "As", "As", "As", "Ga", "As", "Ga", "As", "Ga", "As", "As", "As", "As", "Al", "Al", "Al", "Ga", "Ga", "Ga", "As", "As", "As", "As", "As", "Al", "Al", "As", "Al", "Ga", "As", "Ga", "As", "As", "Ga", "Ag", "Ag", "Ag", "Ag", "Ag", "Ag", "Ag", "Ag", "Ag", "Ag", "Ag", "Ag", "Ag", "Ag", "Ag", "Ag", "Ag", "Ag", "Ag", "Ag", "Ag", "Ag", "Ag", "Ag", "Ag", "Ag", "Ag", "Ag", "Ag", "Ag", "Ag", "Ag"], "cartesian_positions_angstrom": [[-6.623, 5.822, -19.334], [-1.272, 7.688, -19.327], [2.726, 4.882, -19.326], [0.068, 3.915, -19.332], [-2.613, 2.964, -19.322], [-3.951, 6.754, -19.299], [-3.311, 9.128, -17.872], [-4.59, 4.373, -17.838], [-0.612, 1.594, -17.858], [-1.936, 5.3, -17.836], [0.732, 6.28, -17.835], [-5.968, 8.182, -17.819], [-1.28, 7.733, -16.442], [-6.64, 5.786, -16.419], [-3.949, 6.654, -16.338], [0.077, 3.938, -16.299], [2.71, 4.893, -16.297], [-2.592, 3.011, -16.282], [-3.307, 9.124, -14.96], [0.159, 5.507, -14.269], [-5.965, 7.297, -14.215], [1.961, 7.229, -14.186], [-1.947, 6.967, -14.021], [-4.023, 11.542, -14.048], [-4.082, 5.848, -13.683], [-1.966, 2.806, -12.08], [-6.019, 8.549, -12.056], [0.002, 4.263, -12.101], [-2.044, 8.479, -12.042], [-4.008, 9.974, -12.082], [-4.023, 4.16, -11.993], [-6.0, 7.1, -10.062], [2.007, 7.088, -10.055], [-2.018, 7.069, -10.04], [0.005, 5.654, -10.061], [-4.002, 11.361, -10.016], [-4.02, 5.647, -9.995], [-2.001, 2.826, -8.035], [-6.022, 8.501, -8.034], [-2.013, 8.487, -8.03], [-0.0, 4.244, -8.043], [-4.01, 9.908, -8.037], [-4.018, 4.222, -8.014], [-4.015, 5.667, -6.022], [-2.007, 7.089, -6.022], [4.015, 5.667, -6.022], [-6.022, 7.089, -6.022], [0.0, 5.667, -6.022], [-2.007, 1.422, -6.022], [-2.007, 8.5, -4.015], [2.007, 2.833, -4.015], [-2.007, 2.833, -4.015], [-4.015, 4.245, -4.015], [-4.015, 9.911, -4.015], [0.0, 4.245, -4.015], [-4.015, 5.667, -2.007], [-2.007, 7.089, -2.007], [4.015, 5.667, -2.007], [-6.022, 7.089, -2.007], [0.0, 5.667, -2.007], [-2.007, 1.422, -2.007], [-2.007, 8.5, 0.0], [-6.022, 8.5, 0.0], [-2.007, 2.833, 0.0], [-4.015, 4.245, 0.0], [-4.015, 9.911, 0.0], [0.0, 4.245, 0.0], [-4.015, 5.667, 2.007], [-2.007, 7.089, 2.007], [4.015, 5.667, 2.007], [-6.022, 7.089, 2.007], [0.0, 5.667, 2.007], [-2.007, 1.422, 2.007], [-2.007, 8.5, 4.015], [-6.022, 8.5, 4.015], [-2.007, 2.833, 4.015], [-4.015, 4.245, 4.015], [-4.015, 9.911, 4.015], [0.0, 4.245, 4.015], [-4.015, 5.667, 6.022], [-2.007, 7.089, 6.022], [4.015, 5.667, 6.022], [-6.022, 7.089, 6.022], [0.0, 5.667, 6.022], [-2.007, 1.422, 6.022], [-4.016, 9.892, 8.015], [-0.003, 4.242, 8.037], [-4.02, 4.247, 8.048], [-6.03, 8.495, 8.025], [-2.015, 2.836, 8.03], [-2.002, 8.488, 8.042], [-4.022, 11.337, 9.983], [-0.002, 5.685, 10.025], [-4.019, 5.653, 10.076], [-6.03, 7.082, 10.034], [2.013, 7.095, 10.048], [-2.016, 7.088, 10.07], [-4.012, 9.865, 11.981], [-0.007, 4.288, 12.08], [-6.042, 8.499, 12.03], [-2.022, 2.861, 12.045], [-4.019, 4.252, 12.112], [-1.983, 8.472, 12.101], [3.953, 5.853, 13.758], [-5.928, 6.978, 13.997], [-0.082, 5.759, 14.105], [1.974, 7.264, 14.181], [-2.061, 7.22, 14.225], [-3.869, 5.436, 14.331], [0.125, 3.126, 15.073], [-5.147, 9.516, 15.108], [-4.505, 3.584, 16.173], [-1.907, 4.561, 16.298], [-0.503, 0.596, 16.473], [-3.073, 8.191, 16.462], [0.816, 5.386, 16.561], [-5.851, 7.234, 16.607], [-2.528, 2.151, 17.9], [-3.826, 5.793, 17.931], [-6.501, 4.855, 17.95], [-1.139, 6.838, 17.966], [0.137, 3.028, 17.992], [-5.144, 9.606, 18.005], [-3.166, 8.167, 19.436], [0.859, 5.407, 19.453], [-5.845, 7.234, 19.446], [-4.509, 3.483, 19.441], [-1.828, 4.458, 19.437], [-0.5, 0.668, 19.424], [-3.839, 5.834, 20.957], [0.177, 3.023, 20.946], [-6.521, 4.886, 20.944], [-1.158, 6.793, 20.977], [-2.498, 2.086, 20.949], [-5.174, 9.62, 20.942], [-4.509, 3.486, 22.45], [-0.497, 0.651, 22.419], [-3.168, 8.206, 22.437], [-1.828, 4.429, 22.441], [0.847, 5.371, 22.44], [-5.85, 7.258, 22.415]]}, "structure_relaxed_in_r2scan": {"lattice_angstrom": [[4.015, 5.667, 0.0], [-8.029, 5.667, 0.0], [2.762, 0.043, 43.265]], "species": ["Ag", "Ag", "Ag", "Ag", "Ag", "Ag", "Ag", "Ag", "Ag", "Ag", "Ag", "Ag", "Ag", "Ag", "Ag", "Ag", "Ag", "Ag", "Ag", "Ga", "As", "As", "As", "Ga", "Ga", "Al", "Al", "As", "Al", "As", "As", "As", "As", "As", "Ga", "Ga", "Ga", "Al", "Al", "Al", "As", "As", "As", "Ga", "As", "Ga", "As", "Ga", "As", "Al", "Al", "Al", "As", "As", "As", "Ga", "As", "Ga", "As", "Ga", "As", "Al", "Al", "Al", "As", "As", "As", "Ga", "As", "Ga", "As", "Ga", "As", "Al", "Al", "Al", "As", "As", "As", "Ga", "As", "Ga", "As", "Ga", "As", "As", "As", "As", "Al", "Al", "Al", "Ga", "Ga", "Ga", "As", "As", "As", "As", "As", "Al", "Al", "As", "Al", "Ga", "As", "Ga", "As", "As", "Ga", "Ag", "Ag", "Ag", "Ag", "Ag", "Ag", "Ag", "Ag", "Ag", "Ag", "Ag", "Ag", "Ag", "Ag", "Ag", "Ag", "Ag", "Ag", "Ag", "Ag", "Ag", "Ag", "Ag", "Ag", "Ag", "Ag", "Ag", "Ag", "Ag", "Ag", "Ag", "Ag"], "cartesian_positions_angstrom": [[-6.599, 5.807, -19.356], [-1.26, 7.675, -19.331], [2.74, 4.877, -19.341], [0.078, 3.913, -19.335], [-2.599, 2.96, -19.326], [-3.942, 6.744, -19.312], [-3.295, 9.121, -17.901], [-4.573, 4.358, -17.848], [-0.593, 1.582, -17.889], [-1.924, 5.298, -17.831], [0.749, 6.269, -17.852], [-5.963, 8.177, -17.863], [-1.257, 7.717, -16.435], [-6.619, 5.775, -16.448], [-3.952, 6.683, -16.389], [0.096, 3.927, -16.32], [2.737, 4.888, -16.346], [-2.57, 2.977, -16.316], [-3.314, 9.123, -14.99], [0.142, 5.481, -14.293], [-6.006, 7.29, -14.199], [1.943, 7.23, -14.178], [-1.984, 6.992, -13.989], [-4.051, 11.509, -14.047], [-4.11, 5.906, -13.615], [-1.965, 2.821, -12.091], [-6.029, 8.549, -12.043], [-0.002, 4.276, -12.075], [-2.07, 8.487, -12.025], [-4.027, 9.979, -12.04], [-4.038, 4.16, -11.976], [-6.014, 7.104, -10.047], [2.0, 7.104, -10.051], [-2.022, 7.073, -10.025], [0.004, 5.665, -10.062], [-4.018, 11.367, -10.013], [-4.03, 5.657, -9.998], [-2.002, 2.832, -8.035], [-6.025, 8.509, -8.03], [-2.018, 8.493, -8.026], [-0.002, 4.258, -8.036], [-4.013, 9.921, -8.026], [-4.02, 4.233, -8.01], [-4.015, 5.667, -6.022], [-2.007, 7.089, -6.022], [4.015, 5.667, -6.022], [-6.022, 7.089, -6.022], [0.0, 5.667, -6.022], [-2.007, 1.422, -6.022], [-2.007, 8.5, -4.015], [2.007, 2.833, -4.015], [-2.007, 2.833, -4.015], [-4.015, 4.245, -4.015], [-4.015, 9.911, -4.015], [0.0, 4.245, -4.015], [-4.015, 5.667, -2.007], [-2.007, 7.089, -2.007], [4.015, 5.667, -2.007], [-6.022, 7.089, -2.007], [0.0, 5.667, -2.007], [-2.007, 1.422, -2.007], [-2.007, 8.5, 0.0], [-6.022, 8.5, 0.0], [-2.007, 2.833, 0.0], [-4.015, 4.245, 0.0], [-4.015, 9.911, 0.0], [0.0, 4.245, 0.0], [-4.015, 5.667, 2.007], [-2.007, 7.089, 2.007], [4.015, 5.667, 2.007], [-6.022, 7.089, 2.007], [0.0, 5.667, 2.007], [-2.007, 1.422, 2.007], [-2.007, 8.5, 4.015], [-6.022, 8.5, 4.015], [-2.007, 2.833, 4.015], [-4.015, 4.245, 4.015], [-4.015, 9.911, 4.015], [0.0, 4.245, 4.015], [-4.015, 5.667, 6.022], [-2.007, 7.089, 6.022], [4.015, 5.667, 6.022], [-6.022, 7.089, 6.022], [0.0, 5.667, 6.022], [-2.007, 1.422, 6.022], [-4.013, 9.904, 8.007], [0.001, 4.259, 8.024], [-4.014, 4.264, 8.04], [-6.029, 8.504, 8.022], [-2.01, 2.847, 8.026], [-1.998, 8.498, 8.045], [-4.018, 11.342, 9.991], [0.007, 5.694, 10.024], [-4.008, 5.675, 10.069], [-6.026, 7.086, 10.016], [2.019, 7.107, 10.032], [-2.002, 7.104, 10.069], [-4.008, 9.864, 11.959], [0.012, 4.302, 12.042], [-6.036, 8.496, 12.014], [-2.004, 2.884, 12.027], [-4.001, 4.281, 12.075], [-1.966, 8.498, 12.111], [3.95, 5.794, 13.822], [-5.944, 6.986, 13.965], [-0.042, 5.725, 14.131], [1.997, 7.282, 14.138], [-2.01, 7.24, 14.233], [-3.861, 5.454, 14.327], [0.078, 3.11, 15.107], [-5.177, 9.493, 15.124], [-4.514, 3.585, 16.14], [-1.922, 4.558, 16.323], [-0.505, 0.554, 16.515], [-3.092, 8.198, 16.458], [0.808, 5.35, 16.599], [-5.879, 7.205, 16.596], [-2.53, 2.142, 17.905], [-3.838, 5.791, 17.929], [-6.503, 4.84, 17.984], [-1.152, 6.848, 17.962], [0.121, 3.01, 18.025], [-5.149, 9.578, 18.017], [-3.169, 8.157, 19.448], [0.849, 5.405, 19.459], [-5.853, 7.226, 19.441], [-4.508, 3.479, 19.446], [-1.841, 4.466, 19.435], [-0.511, 0.66, 19.441], [-3.85, 5.835, 20.966], [0.178, 3.022, 20.958], [-6.53, 4.877, 20.953], [-1.162, 6.789, 20.987], [-2.507, 2.091, 20.966], [-5.184, 9.619, 20.946], [-4.52, 3.483, 22.436], [-0.508, 0.658, 22.402], [-3.18, 8.208, 22.404], [-1.832, 4.43, 22.405], [0.841, 5.37, 22.428], [-5.856, 7.255, 22.392]]}}], "run_times": ["structure search with the learned potential PET-MAD, 3 runs (92 to 146 atoms): 335 to 774 s each on 16 vCPUs (AMD EPYC, Intel Xeon).", "r²SCAN relaxation in our DFT code, 3 runs (92 to 146 atoms): 133 to 392 s each on 16 vCPUs (AMD EPYC, Intel Xeon).", "r²SCAN single point in our DFT code (92 atoms): 324 s on 16 vCPUs (AMD EPYC).", "r²SCAN single point in our DFT code (146 atoms): 244 s on 16 vCPUs (AMD EPYC).", "r²SCAN single point in our DFT code (141 atoms): 197 s on 60 vCPUs (AMD EPYC)."]}